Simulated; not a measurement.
{"formula": "Zr4CoNiP2", "space_group": "Pm", "property": "Bader charges", "method": {"name": "r²SCAN, with Bader's analysis of the density", "program": "our DFT code", "known_error": "In our tests on over 100 crystals, our DFT code's and VASP's mean charges of an element differed by 0.01 e in the median, and by about 0.3 e at most, in perchlorates, where our DFT code's match a calculation with all the electrons."}, "notes": ["Sites are numbered by element in the order of the structure's list, and are given only where an element's atoms differ by 0.05 e or more.", "A Bader charge is not an oxidation state: in a salt it's usually smaller, and in an alloy it also counts how the atoms share the space.", "Our own script averages the atoms' charges, and gives any maximum of the density on a bond between two like atoms of a non-metal or metalloid to those atoms.", "Electrons between the atoms, as in an electride, count as an atom's unless the density has a maximum there.", "The remaining notes are on the crystal's structure and ground state.", "r²SCAN puts the magnetic metals Cr, Fe and Co too low in energy beside many of their compounds, so one that has been made can seem unstable, most of all where that element is among its competing phases.", "A non-collinear magnetic order, of which none was calculated, may be lower.", "r²SCAN can give a metal moments that are too large, or that the real one lacks, and can choose the wrong order."], "structure": {"cell": {"a": 5.244, "b": 3.632, "c": 7.463, "beta": 109.93}, "sites": [["Zr", "1a", 0, 0, 0], ["Zr", "1a", 0.4911, 0, 0.4953], ["Zr", "1b", 0.0704, 0.5, 0.6491], ["Zr", "1b", 0.5568, 0.5, 0.1346], ["Co", "1a", 0.4217, 0, 0.8649], ["Ni", "1b", 0.1333, 0.5, 0.2817], ["P", "1a", 0.9232, 0, 0.3591], ["P", "1b", 0.6379, 0.5, 0.7814]], "relaxed_in": "r²SCAN", "starting_structure": "a calculated one from the Open Quantum Materials Database"}, "values": {"mean_charges_e": {"Zr": 1.49, "Co": -1.34, "Ni": -1.31, "P": -1.65}, "charges_of_unlike_sites_e": {"P1": -1.61, "P2": -1.69}, "mean_basin_volumes_Å3": {"Zr": 14.5, "Co": 17.6, "Ni": 17.5, "P": 20.1}}, "ground_state": {"method": "r²SCAN", "program": "our DFT code", "energy_above_hull_meV_per_atom": 3, "magnetic_order": "antiferromagnetic"}, "run_times": {"this_property": ["Our DFT code, r²SCAN single point with Bader charges (16 atoms, 384 k-points, spin-polarised): 2.2 min on 16 vCPUs (AMD EPYC)."]}}